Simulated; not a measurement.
{"formula": "CuAl2Se4", "space_group": "P-42m", "property": "Bader charges", "method": {"name": "r²SCAN, with Bader's analysis of the density", "program": "our DFT code", "known_error": "In our tests on over 100 crystals, our DFT code's and VASP's mean charges of an element differed by 0.01 e in the median, and by about 0.3 e at most, in perchlorates, where our DFT code's match a calculation with all the electrons."}, "notes": ["A Bader charge is not an oxidation state: in a salt it's usually smaller, and in an alloy it also counts how the atoms share the space.", "Our own script averages the atoms' charges, and gives any maximum of the density on a bond between two like atoms of a non-metal or metalloid to those atoms.", "Electrons between the atoms, as in an electride, count as an atom's unless the density has a maximum there."], "structure": {"cell": {"a": 5.294, "c": 5.841}, "sites": [["Cu", "1a", 0, 0, 0], ["Al", "2f", 0.5, 0, 0.5], ["Se", "4n", 0.261, 0.261, 0.2435]], "relaxed_in": "r²SCAN", "starting_structure": "a calculated one from the Alexandria database"}, "values": {"mean_charges_e": {"Cu": 0.51, "Al": 2.21, "Se": -1.23}, "mean_basin_volumes_Å3": {"Cu": 15.0, "Al": 6.3, "Se": 34.0}}, "ground_state": {"method": "r²SCAN", "program": "our DFT code", "energy_above_hull_meV_per_atom": 43, "magnetic_order": "none"}, "run_times": {"this_property": ["Our DFT code, r²SCAN single point with Bader charges (7 atoms, 588 k-points): 47 s on 4 vCPUs (Intel Xeon)."]}}